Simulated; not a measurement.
{"formula": "ZrTaB2", "space_group": "Amm2", "property": "relaxed structure and formation energy", "method": {"name": "r²SCAN", "program": "dft", "known_error": "On alloys and other crystals with few anions or none in our tests, it missed measured formation enthalpies by 0.05 eV per atom and volumes by 1.5% on average. Its competing phases and elements may have used any of our builds. Put on one zero, their energies agreed within 0.13 meV per atom in nine of ten, but about one magnetic run in fifty ended in another state."}, "notes": ["A learned potential took the relaxation's first steps, and DFT finished it. No distortion of lower symmetry was looked for, except any that an order of spins or orbitals brings, so the crystal may be unstable against one.", "The values with spin–orbit coupling rest on a further run, with no atom moved. All the others leave it out.", "The hull is built from a list of measured and predicted phases of these elements, in the same method. Most of those were relaxed by a learned potential and then loosely by DFT, which in a few left the potential's cell as it was.", "In our tests the cohesive energies of 22 transition metals missed by 0.4 eV per atom on average, and a compound carries its elements' errors in proportion.", "The states at the Fermi level are averaged over about 0.1 eV.", "A label such as B1 counts that element's sites, in the structure's order.", "The formation energy is relative to ω-Zr (lower in r²SCAN than its usual form), bcc Ta and α-rhombohedral B.", "Our list of phases has no other structure of this formula, so none was compared."], "structure": {"cell": {"a": 3.173, "b": 3.399, "c": 9.15}, "sites": [["Zr", "2a", 0, 0, 0], ["Ta", "2b", 0.5, 0, 0.2867], ["B", "2a", 0, 0, 0.7073], ["B", "2b", 0.5, 0, 0.6009]], "relaxed_in": "r²SCAN", "before_relaxation": {"source": "a guess, made by putting other elements into a known structure and scaling its cell", "space_group": "Amm2", "cell": {"a": 3.177, "b": 3.41, "c": 9.137}, "sites": [["Zr", "2a", 0, 0, 0], ["Ta", "2b", 0.5, 0, 0.2866], ["B", "2a", 0, 0, 0.7065], ["B", "2b", 0.5, 0, 0.6004]]}}, "values": {"formation_energy_eV_per_atom": -0.789, "energy_above_hull_meV_per_atom": 52, "cohesive_energy_eV_per_atom": 7.3, "band_gap_eV": 0.0, "states_at_fermi_level_per_eV_per_atom": 0.31, "unenhanced_sommerfeld_coefficient_mJ_per_K2_per_mol_of_atoms": 0.74, "density_g_per_cm3": 9.89, "volume_Å3_per_atom": 12.34, "magnetic_order": "none", "formation_energy_with_spin_orbit_eV_per_atom": -0.789, "band_gap_with_spin_orbit_eV": 0.0, "states_at_fermi_level_with_spin_orbit_per_eV_per_atom": 0.31, "dimensions_of_bonding": 3, "is_polar": true, "nearest_neighbours_Å": {"B–B": 1.86, "Ta–B": 2.4, "Zr–B": 2.5}, "neighbours": {"Zr": "7 B (4 at 2.50, 2 at 2.55 and 1 at 2.68 Å), 6 Ta (4 at 3.04 and 2 at 3.07 Å) and 4 Zr (2 at 3.17 and 2 at 3.40 Å)", "Ta": "7 B (2 at 2.40, 4 at 2.44 and 1 at 2.87 Å), 6 Zr (4 at 3.04 and 2 at 3.07 Å) and 4 Ta (2 at 3.17 and 2 at 3.40 Å)", "B1": "2 B at 1.86 Å (117° apart), 4 Ta at 2.44 Å and 3 Zr (2 at 2.55 and 1 at 2.68 Å)", "B2": "2 B at 1.86 Å (117° apart), 3 Ta (2 at 2.40 and 1 at 2.87 Å) and 4 Zr at 2.50 Å"}, "lowest_mixture_of_other_formulas": [{"formula": "TaB", "space_group": "Cmcm", "share_of_atoms": 0.5, "formation_energy_eV_per_atom": -0.884, "structure_is_from": "the Materials Project"}, {"formula": "ZrB2", "space_group": "P6/mmm", "share_of_atoms": 0.375, "formation_energy_eV_per_atom": -1.063, "structure_is_from": "the Materials Project"}, {"formula": "Zr", "share_of_atoms": 0.125}], "energy_above_that_mixture_meV_per_atom": 52}, "notes_on_the_results": {"notes": ["No lower state came from starting with parallel spins."]}, "run_times": {"relaxation_and_ground_state": ["r²SCAN single point, 4 runs (4 atoms): from 7 s (200 k-points, spin-polarised) to 9 s (648 k-points, spin-polarised, light settings) on 4 vCPUs (AMD EPYC), summing to 32 s.", "r²SCAN relaxation (4 atoms, 768 k-points, 6 steps): 13 s on 4 vCPUs (AMD EPYC).", "r²SCAN relaxation (4 atoms, 4,224 k-points, 6 steps): 17 s on 16 vCPUs (AMD EPYC).", "r²SCAN single point with band energies (4 atoms, 864 k-points, bands at 682 k-points): 16 s on 4 vCPUs (AMD EPYC).", "r²SCAN single point with density of states (4 atoms, 3,600 k-points): 29 s on 4 vCPUs (AMD EPYC).", "r²SCAN+SOC single point with density of states (4 atoms, 3,600 k-points): 23 s on 16 vCPUs (AMD EPYC).", "Together these used 17 vCPU-minutes."]}}